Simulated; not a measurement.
{"material": "amorphous Al₂O₃", "defect": "interstitial C", "method": "These results are calculated by density functional theory, in the hybrid HSE06 unless a key names another functional. The film is modelled by 6 periodic cells, with no surface, which were chosen from 8 for a low energy and a wide gap. First the learned potential PET-MAD-S 1.6 quenched them from the melt at about 60 K/ps, with springs to keep hot anions from pairing. r²SCAN then aged each by keeping whichever of over 100 local disturbances lowered it, and r²SCAN+rVV10 relaxed it to zero stress. Plain r²SCAN then relaxed its atoms once more. Each site is a random hollow of a cell. The film only relaxes about the defect, and isn't melted or annealed with it, so an impurity that was there during growth may be bonded otherwise. The search can move the defect by a bond or more, and to another place at each charge. Our plane-wave PAW DFT code relaxed each charge at fixed volume and spin, first in r²SCAN (500 eV) from distorted starts and from the neighbouring charges' structures, and then in HSE06 (450 eV) from the best of those, at the k-point (¼, ¼, ¼), with Γ too for the band edges. Spin–orbit coupling and zero-point motion are left out. Charged cells have Kumagai and Oba's correction, and vertical levels that of Gake et al., both in our own code, with the film's dielectric constants from perturbation theory in r²SCAN, at Γ in one to three of its cells.", "known_error": "In our tests, mostly on vacancies, H and main-group guests in oxides and nitrides, a site's thermodynamic level in HSE06 moved by 0.05 eV in VASP at the same structures (root mean square), by 0.2 in a cell four times as large, and by 0.2 with 60% more starts, which moved a mean of six sites by 0.1. Most hardly moved, and a few by 1 eV or more. Those starts moved HSE06's vertical levels by 0.4 eV, and formation energies in both HSE06 and r²SCAN by 0.2, apart from two sites in Si₃N₄. Where we compared them, HSE06's gaps of such cells lay from about 1.5 eV under measured ones (SiO₂ and AlN) to about 1 over (Nb₂O₅), so whether a level near an edge is in a real film's gap isn't settled.", "check_against_measurements": "In HSE06, eleven vertical levels in amorphous oxides were 0.9 eV from measured absorption, photoemission and detrapping energies (root mean square), which misses our bar of 0.6, though an absorption also has the attraction that these leave out. The error in a change was 1.2 eV, against 2.1 for predicting none. HSE06's thermodynamic levels in two silicate glasses failed against redox potentials in melts: under 80% of pairs were in order, and changes were worse than predicting none. A melt compensates each charge and these cells don't, and the errors follow the defect's charge, by about 1 eV for each unit.", "definitions": "A level is the Fermi level at which two relaxed charges are equal in energy, whatever barrier lies between them. A vertical level keeps the atoms of its first charge, and has no attraction between electron and hole. Each method's edges are its own highest filled and lowest empty levels of the same cell with nothing added. They can be tail states, and they and the film's own traps can lie on the miscoordinated atoms that a fast quench leaves. U is the level at which a charge gains an electron less that at which it loses one. It is given only at sites where every carrier is on or beside the defect, and the spin on the C changes in both steps with no bond between anions made or broken, so its mean needn't be the difference of the mean levels. A carrier counts as spread if under about half of it lies in a sphere of 15 atoms' volume. So small a cell can't hold a shallow, hydrogen-like state. A state with no unpaired electron is spin-restricted. Each method has its own state of each charge, which is the lowest that it found, except that one with a spread carrier has to be 0.7 eV lower to count, and one with a carrier trapped elsewhere 0.5 eV. Charges that weren't tried can be lower, as the film itself can trap further carriers. A bond is any contact within 0.45 Å of the covalent radii's sum that no third atom bridges at over 80°. Formation energies have the Fermi level at the method's own valence edge, and exchange atoms with graphite. They leave out what the glass itself gained, where undoing the defect shows a gain. If the C held all the change, its formal valence would be the charge. An atom's spin or share is that in its Voronoi cell.", "charges_tried": ["+3", "+2", "+1", "0", "−1", "−2", "−3"], "charges_left_out_as_too_large_for_the_cell": ["+4", "−4"], "site": "6 of 6", "place_angstrom": [9.84, 3.4, 5.8], "the_host_cells_atoms_by_number_of_bonds_in_r2scan": {"Al": {"4": 23, "5": 18, "6": 3}, "O": {"2": 2, "3": 60, "4": 4}}, "structure_before_relaxing_made_from_the_r2scan_host": {"lattice_angstrom": [[10.379, -0.126, -0.168], [-0.122, 10.994, 0.298], [-0.164, 0.294, 10.325]], "positions_angstrom": {"Al1": [9.37, 5.5, 9.98], "Al2": [4.65, 4.14, 8.92], "Al3": [6.24, 9.67, 0.53], "Al4": [5.31, 1.0, 8.33], "Al5": [2.15, 4.43, 6.67], "Al6": [9.16, 10.41, 7.39], "Al7": [10.15, 7.38, 1.06], "Al8": [6.72, 7.25, 6.27], "Al9": [5.57, 5.66, 3.26], "Al10": [0.75, 8.6, 6.04], "Al11": [1.83, 10.7, 7.97], "Al12": [3.55, 9.36, 9.43], "Al13": [1.16, 7.33, 8.89], "Al14": [2.05, 1.73, 5.33], "Al15": [7.47, 1.43, 6.8], "Al16": [10.28, 11.08, 3.56], "Al17": [8.65, 8.2, 3.78], "Al18": [3.04, 5.98, 4.01], "Al19": [3.95, 3.55, 1.84], "Al20": [4.0, 6.62, 7.93], "Al21": [2.92, 0.42, 2.65], "Al22": [7.67, 2.97, 0.29], "Al23": [0.22, 1.63, 0.87], "Al24": [8.01, 4.48, 5.14], "Al25": [8.55, 0.62, 9.44], "Al26": [1.61, 8.7, 3.57], "Al27": [1.1, 4.72, 2.21], "Al28": [7.91, 8.29, 9.04], "Al29": [9.87, 2.8, 3.22], "Al30": [7.86, 5.78, 2.03], "Al31": [0.35, 6.05, 4.68], "Al32": [4.38, 8.55, 2.34], "Al33": [7.7, 0.39, 2.15], "Al34": [0.78, 10.07, 10.88], "Al35": [10.03, 5.36, 7.37], "Al36": [4.69, 3.72, 5.64], "Al37": [6.99, 10.04, 4.84], "Al38": [2.98, 2.4, 10.17], "Al39": [3.97, 9.02, 6.15], "Al40": [5.11, 0.81, 4.88], "Al41": [5.52, 6.89, 0.17], "Al42": [7.06, 4.31, 7.69], "Al43": [6.58, 2.65, 3.2], "Al44": [0.52, 2.28, 8.1], "O45": [4.55, 5.19, 4.71], "O46": [7.18, 8.22, 4.81], "O47": [6.41, 8.48, 9.95], "O48": [0.77, 9.97, 4.61], "O49": [6.97, 5.53, 6.29], "O50": [1.69, 1.3, 7.05], "O51": [0.57, 3.09, 1.83], "O52": [8.92, 2.34, 10.09], "O53": [8.6, 4.95, 8.4], "O54": [5.81, 9.51, 2.21], "O55": [10.44, 4.52, 3.46], "O56": [5.61, 1.06, 6.58], "O57": [8.2, 3.13, 3.87], "O58": [7.76, 3.13, 6.46], "O59": [5.17, 9.98, 5.28], "O60": [2.89, 7.78, 8.69], "O61": [2.81, 4.63, 2.67], "O62": [3.76, 3.77, 0.11], "O63": [8.71, 7.18, 10.12], "O64": [7.9, 10.87, 6.22], "O65": [0.64, 3.85, 7.33], "O66": [8.39, 4.48, 0.94], "O67": [7.63, 10.67, 0.83], "O68": [3.2, 5.08, 7.87], "O69": [5.5, 3.97, 2.48], "O70": [1.29, 2.3, 9.73], "O71": [0.74, 8.18, -0.24], "O72": [4.92, 7.58, 6.72], "O73": [1.93, 5.6, 5.42], "O74": [5.42, 2.56, 4.56], "O75": [4.33, 7.06, 3.25], "O76": [9.32, 1.2, 2.35], "O77": [6.41, 3.8, 9.38], "O78": [3.05, 9.62, 2.83], "O79": [6.94, 1.99, 1.59], "O80": [3.31, 0.85, 4.36], "O81": [7.06, 1.18, 8.53], "O82": [4.19, 8.06, 0.6], "O83": [9.46, 1.14, 7.66], "O84": [2.98, 3.16, 5.77], "O85": [8.5, 10.0, 3.59], "O86": [2.47, 8.45, 5.41], "O87": [6.21, 6.28, 1.62], "O88": [0.34, 5.85, 1.19], "O89": [2.14, 10.47, 9.74], "O90": [10.05, 7.63, 4.68], "O91": [1.61, 6.89, 3.4], "O92": [10.93, 8.78, 1.91], "O93": [3.58, 1.74, 1.61], "O94": [5.32, 3.91, 7.24], "O95": [10.02, 11.2, 10.48], "O96": [4.12, 2.17, 8.88], "O97": [3.39, 10.0, 7.56], "O98": [0.5, 5.73, 9.14], "O99": [4.87, 10.58, 9.69], "O100": [1.16, 11.48, 2.37], "O101": [6.63, 0.63, 3.67], "O102": [5.1, 6.08, 9.18], "O103": [7.79, 7.94, 7.4], "O104": [0.53, 7.24, 7.24], "O105": [0.4, 9.88, 7.29], "O106": [7.31, 5.49, 3.72], "O107": [0.53, 1.77, 4.43], "O108": [8.49, 9.93, 8.92], "O109": [8.81, 7.24, 2.33], "O110": [9.52, 5.26, 5.68], "C111": [9.84, 3.4, 5.8]}}, "gap_in_hse06_ev": 5.28, "gap_in_r2scan_ev": 4.16, "levels": [{"charges": "+3/+2", "above_valence_edge_in_hse06_ev": 0.33, "below_conduction_edge_in_hse06_ev": 4.95, "above_valence_edge_in_r2scan_ev": -0.47}, {"charges": "+2/+1", "above_valence_edge_in_hse06_ev": 3.62, "below_conduction_edge_in_hse06_ev": 1.66, "above_valence_edge_in_r2scan_ev": 2.66}, {"charges": "+1/0", "above_valence_edge_in_hse06_ev": 2.96, "below_conduction_edge_in_hse06_ev": 2.32, "above_valence_edge_in_r2scan_ev": 2.12}, {"charges": "0/−1", "above_valence_edge_in_hse06_ev": 3.78, "below_conduction_edge_in_hse06_ev": 1.5, "above_valence_edge_in_r2scan_ev": 2.79}, {"charges": "−1/−2", "above_valence_edge_in_hse06_ev": 3.99, "below_conduction_edge_in_hse06_ev": 1.29, "above_valence_edge_in_r2scan_ev": 3.12}, {"charges": "−2/−3", "above_valence_edge_in_hse06_ev": 4.29, "below_conduction_edge_in_hse06_ev": 0.98, "above_valence_edge_in_r2scan_ev": 3.26}, {"charges": "+2/0", "above_valence_edge_in_hse06_ev": 3.29, "below_conduction_edge_in_hse06_ev": 1.99, "above_valence_edge_in_r2scan_ev": 2.39}], "vertical_levels": [{"from_charge": "+3", "to_charge": "+2", "above_valence_edge_in_hse06_ev": 2.77, "below_conduction_edge_in_hse06_ev": 2.51}, {"from_charge": "+1", "to_charge": "+2", "above_valence_edge_in_hse06_ev": 1.43, "below_conduction_edge_in_hse06_ev": 3.85}, {"from_charge": "+1", "to_charge": "0", "above_valence_edge_in_hse06_ev": 5.89, "below_conduction_edge_in_hse06_ev": -0.61, "notes_on_hse06": ["Here it lies within the conduction band."]}, {"from_charge": "0", "to_charge": "+1", "above_valence_edge_in_hse06_ev": 0.63, "below_conduction_edge_in_hse06_ev": 4.65}, {"from_charge": "0", "to_charge": "−1", "above_valence_edge_in_hse06_ev": 5.45, "below_conduction_edge_in_hse06_ev": -0.18, "notes_on_hse06": ["Here it lies within the conduction band."]}, {"from_charge": "−1", "to_charge": "0", "above_valence_edge_in_hse06_ev": 1.86, "below_conduction_edge_in_hse06_ev": 3.42}, {"from_charge": "−1", "to_charge": "−2", "above_valence_edge_in_hse06_ev": 6.37, "below_conduction_edge_in_hse06_ev": -1.09, "notes_on_hse06": ["Here it lies within the conduction band."]}, {"from_charge": "−2", "to_charge": "−1", "above_valence_edge_in_hse06_ev": 1.74, "below_conduction_edge_in_hse06_ev": 3.54}, {"from_charge": "−3", "to_charge": "−2", "above_valence_edge_in_hse06_ev": 2.34, "below_conduction_edge_in_hse06_ev": 2.94}], "u_by_charge_in_hse06_ev": {"+2": 3.29, "+1": -0.66, "0": 0.82, "−1": 0.21, "−2": 0.31}, "states_in_hse06": [{"charge": "+3", "unpaired_electrons": 1, "carriers": "on or beside the defect", "lowest_of_the_charges_tried_at_fermi_levels": "below 0.33 eV", "formation_energy_in_r2scan_ev": 0.67, "correction_included_in_hse06_ev": 2.25, "bonds_of_the_added_C": "O at 1.21, O at 1.30 Å", "atoms_with_most_spin": [{"atom": "C111", "spin": 0.6}, {"atom": "O98", "spin": 0.15, "from_the_added_atom_angstrom": 1.2, "bonds": "C at 1.21, Al at 1.85 Å"}], "other_minima": [{"uncorrected_energy_over_this_in_hse06_ev": 0.13, "unpaired_electrons": 1}], "unpaired_electrons_tried_in_either_method": [1], "starts": {"HSE06": 2, "r²SCAN": 21}, "largest_force_ev_per_angstrom": 0.033, "relaxed_positions_of_atoms_that_moved_over_0.15_angstrom": {"Al1": [9.09, 5.51, 10.13], "Al30": [7.81, 5.73, 2.19], "Al35": [9.09, 6.28, 7.02], "Al44": [0.58, 2.05, 8.27], "O49": [7.25, 5.61, 6.44], "O53": [8.84, 5.11, 8.42], "O65": [0.8, 3.85, 7.74], "O66": [8.27, 4.45, 1.04], "O88": [0.31, 5.73, 1.0], "O90": [9.93, 7.57, 4.84], "O98": [1.15, 5.61, 9.07], "O103": [7.96, 7.69, 7.44], "O104": [0.3, 7.34, 7.38], "O106": [7.22, 5.47, 3.86], "O109": [8.9, 7.1, 2.44], "C111": [10.97, 4.45, 8.63]}}, {"charge": "+2", "unpaired_electrons": 0, "carriers": "on or beside the defect", "lowest_of_the_charges_tried_at_fermi_levels": "above 0.33 eV and below 3.29 eV", "formation_energy_in_r2scan_ev": 0.2, "correction_included_in_hse06_ev": 1.04, "bonds_of_the_added_C": "O at 1.24, O at 1.37, Al at 2.12 Å", "unpaired_electrons_tried_in_either_method": [0, 2], "starts": {"HSE06": 1, "r²SCAN": 43}, "largest_force_ev_per_angstrom": 0.03, "relaxed_positions_of_atoms_that_moved_over_0.15_angstrom": {"Al1": [9.32, 5.36, 9.99], "Al13": [1.17, 7.54, 8.79], "Al35": [9.0, 6.31, 7.01], "Al44": [0.54, 2.14, 8.31], "O49": [7.16, 5.62, 6.31], "O53": [8.58, 5.18, 8.35], "O63": [8.83, 7.13, 10.04], "O65": [0.77, 3.9, 7.9], "O68": [3.35, 5.06, 7.8], "O70": [1.37, 2.21, 9.87], "O88": [0.43, 5.77, 1.01], "O98": [1.2, 5.76, 8.84], "O103": [7.87, 7.72, 7.39], "O104": [0.17, 7.47, 7.35], "C111": [10.9, 4.6, 8.79]}}, {"charge": "+1", "unpaired_electrons": 1, "carriers": "on or beside the defect", "formation_energy_in_r2scan_ev": 2.86, "correction_included_in_hse06_ev": 0.3, "bonds_of_the_added_C": "O at 1.30, O at 1.51, Al at 2.02 Å", "atoms_with_most_spin": [{"atom": "C111", "spin": 0.6}, {"atom": "O98", "spin": 0.16, "from_the_added_atom_angstrom": 1.3, "bonds": "C at 1.30, Al at 1.75 Å"}], "other_minima": [{"uncorrected_energy_over_this_in_hse06_ev": 0.37, "unpaired_electrons": 1}], "unpaired_electrons_tried_in_either_method": [1], "starts": {"HSE06": 2, "r²SCAN": 40}, "largest_force_ev_per_angstrom": 0.02, "relaxed_positions_of_atoms_that_moved_over_0.15_angstrom": {"Al1": [9.31, 5.37, 9.94], "Al5": [2.11, 4.56, 6.74], "Al6": [9.25, 10.55, 7.36], "Al13": [1.33, 7.42, 8.89], "Al35": [9.24, 6.22, 7.23], "Al44": [0.54, 2.3, 8.28], "O53": [8.37, 5.15, 8.4], "O60": [3.01, 7.89, 8.57], "O63": [8.87, 7.16, 10.03], "O65": [0.78, 4.03, 7.86], "O68": [3.47, 5.09, 7.63], "O70": [1.33, 2.23, 9.86], "O71": [0.89, 8.15, -0.18], "O84": [2.85, 3.25, 5.77], "O94": [5.36, 3.71, 7.23], "O98": [1.6, 5.71, 9.18], "O103": [7.99, 7.6, 7.39], "O104": [0.37, 7.42, 7.41], "C111": [10.9, 4.9, 8.79]}}, {"charge": "0", "unpaired_electrons": 0, "carriers": "on or beside the defect", "lowest_of_the_charges_tried_at_fermi_levels": "above 3.29 eV and below 3.78 eV", "formation_energy_in_r2scan_ev": 4.97, "bonds_of_the_added_C": "O at 1.29, Al at 1.99, Al at 2.02 Å", "unpaired_electrons_tried_in_either_method": [0, 2], "starts": {"HSE06": 1, "r²SCAN": 34}, "largest_force_ev_per_angstrom": 0.017, "relaxed_positions_of_atoms_that_moved_over_0.15_angstrom": {"Al14": [2.23, 1.83, 5.51], "Al16": [10.05, 10.86, 3.52], "Al29": [9.72, 2.91, 3.1], "Al34": [0.73, 9.99, 10.7], "O48": [0.64, 9.73, 4.46], "O50": [1.8, 1.27, 7.15], "O55": [10.22, 4.69, 3.31], "O71": [0.6, 8.14, -0.41], "O84": [3.15, 3.21, 5.94], "O90": [9.88, 7.49, 4.77], "O92": [11.04, 8.74, 1.75], "O100": [1.05, 11.6, 2.63], "O107": [-0.1, 0.97, 4.99], "O110": [9.55, 5.08, 5.69], "C111": [10.84, 1.95, 4.49]}}, {"charge": "−1", "unpaired_electrons": 1, "carriers": "on or beside the defect", "lowest_of_the_charges_tried_at_fermi_levels": "above 3.78 eV and below 3.99 eV", "formation_energy_in_r2scan_ev": 7.77, "correction_included_in_hse06_ev": 0.16, "bonds_of_the_added_C": "O at 1.43, Al at 1.92, Al at 1.99 Å", "atoms_with_most_spin": [{"atom": "C111", "spin": 0.69}, {"atom": "O107", "spin": 0.14, "from_the_added_atom_angstrom": 1.4, "bonds": "C at 1.43, Al at 1.85, Al at 2.07 Å"}], "unpaired_electrons_tried_in_either_method": [1, 3], "starts": {"HSE06": 1, "r²SCAN": 23}, "largest_force_ev_per_angstrom": 0.015, "relaxed_positions_of_atoms_that_moved_over_0.15_angstrom": {"Al6": [9.33, 10.7, 7.09], "Al14": [2.16, 1.78, 5.5], "Al15": [7.31, 1.41, 6.75], "Al16": [10.08, 10.94, 3.66], "Al28": [8.01, 8.38, 8.95], "Al34": [0.75, 10.0, 10.73], "O48": [0.7, 9.76, 4.48], "O50": [1.85, 1.29, 7.22], "O55": [10.25, 4.64, 3.37], "O64": [7.71, 10.84, 6.28], "O71": [0.64, 8.16, -0.39], "O83": [9.56, 1.23, 7.72], "O84": [3.1, 3.2, 5.87], "O90": [9.91, 7.52, 4.76], "O92": [11.04, 8.73, 1.76], "O100": [1.05, 11.52, 2.57], "O103": [7.78, 7.75, 7.42], "O107": [-0.41, 0.81, 5.21], "O108": [8.63, 9.99, 8.67], "C111": [10.76, 1.8, 4.63]}}, {"charge": "−2", "unpaired_electrons": 0, "carriers": "on or beside the defect", "lowest_of_the_charges_tried_at_fermi_levels": "above 3.99 eV and below 4.29 eV", "formation_energy_in_r2scan_ev": 10.88, "correction_included_in_hse06_ev": 0.71, "bonds_of_the_added_C": "O at 1.67, Al at 1.89, Al at 1.93, Al at 1.98 Å", "unpaired_electrons_tried_in_either_method": [0, 2], "starts": {"HSE06": 1, "r²SCAN": 30}, "largest_force_ev_per_angstrom": 0.018, "relaxed_positions_of_atoms_that_moved_over_0.15_angstrom": {"Al2": [4.58, 3.99, 8.97], "Al7": [10.23, 7.52, 1.04], "Al10": [0.6, 8.37, 6.06], "Al11": [1.85, 10.57, 7.66], "Al14": [2.2, 1.73, 5.32], "Al16": [9.94, 10.98, 3.67], "Al17": [8.86, 8.31, 3.87], "Al23": [0.11, 1.73, 0.81], "Al30": [7.94, 5.92, 2.07], "Al31": [0.31, 5.89, 4.75], "Al34": [1.05, 10.24, 10.84], "Al35": [10.08, 5.22, 7.46], "Al38": [2.97, 2.05, 10.43], "Al44": [0.69, 2.2, 8.14], "O48": [0.16, 9.5, 4.42], "O51": [0.46, 3.17, 1.74], "O54": [5.7, 9.62, 2.16], "O65": [0.76, 3.79, 7.42], "O76": [9.22, 1.19, 2.22], "O78": [3.07, 9.58, 3.12], "O83": [9.6, 1.11, 7.73], "O85": [8.31, 10.05, 3.51], "O86": [2.31, 8.53, 5.44], "O87": [6.27, 6.41, 1.67], "O89": [2.03, 10.32, 9.34], "O90": [9.83, 7.27, 4.92], "O92": [11.14, 8.86, 1.83], "O93": [3.67, 1.93, 1.93], "O95": [10.04, 11.22, 10.64], "O96": [4.13, 2.09, 9.01], "O97": [3.46, 9.93, 7.41], "O100": [2.52, 11.09, 1.13], "O104": [0.55, 7.11, 7.32], "O105": [0.33, 9.82, 7.08], "O107": [1.21, 0.85, 2.91], "O109": [8.91, 7.39, 2.36], "O110": [9.58, 4.96, 5.77], "C111": [11.02, 1.5, 4.1]}}, {"charge": "−3", "unpaired_electrons": 1, "carriers": "on or beside the defect", "lowest_of_the_charges_tried_at_fermi_levels": "above 4.29 eV", "formation_energy_in_r2scan_ev": 14.14, "correction_included_in_hse06_ev": 1.59, "bonds_of_the_added_C": "Al at 1.88, Al at 1.95, Al at 1.96 Å", "atoms_with_most_spin": [{"atom": "C111", "spin": 0.8}], "unpaired_electrons_tried_in_either_method": [1], "starts": {"HSE06": 1, "r²SCAN": 28}, "largest_force_ev_per_angstrom": 0.026, "relaxed_positions_of_atoms_that_moved_over_0.15_angstrom": {"Al2": [4.61, 3.98, 8.97], "Al7": [10.24, 7.5, 1.01], "Al10": [0.59, 8.4, 6.03], "Al11": [1.86, 10.57, 7.64], "Al15": [7.35, 1.44, 6.71], "Al16": [10.09, 11.12, 3.7], "Al17": [8.87, 8.37, 3.85], "Al21": [2.88, 0.38, 2.5], "Al30": [7.95, 5.93, 2.08], "Al31": [0.28, 5.92, 4.76], "Al34": [1.1, 10.24, 10.84], "Al35": [10.08, 5.21, 7.46], "Al38": [3.03, 2.0, 10.41], "Al39": [3.95, 8.96, 6.0], "Al44": [0.72, 2.19, 8.21], "O48": [0.2, 9.54, 4.39], "O50": [1.86, 1.27, 7.1], "O55": [10.22, 4.62, 3.39], "O57": [8.04, 3.18, 3.83], "O65": [0.76, 3.79, 7.48], "O78": [3.09, 9.56, 3.14], "O83": [9.63, 1.12, 7.76], "O85": [8.32, 10.1, 3.52], "O86": [2.31, 8.52, 5.44], "O89": [2.02, 10.26, 9.3], "O90": [9.81, 7.31, 4.91], "O92": [11.23, 8.77, 1.78], "O93": [3.61, 1.93, 1.92], "O96": [4.18, 2.09, 9.01], "O97": [3.47, 9.93, 7.39], "O99": [4.88, 10.5, 9.54], "O100": [2.78, 10.97, 1.02], "O105": [0.33, 9.85, 7.05], "O107": [1.14, 0.6, 2.41], "O109": [8.92, 7.42, 2.34], "O110": [9.57, 4.98, 5.78], "C111": [10.69, 1.65, 4.52]}}]}